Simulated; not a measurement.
{"formula": "K2Fe(SO4)2·2H2O", "space_group": "P-1", "property": "phonon spectrum", "method": {"name": "harmonic phonons by finite displacements in r²SCAN+U", "program": "The DFT code for the forces and phonopy 4.13 for the interpolation, with our own scripts for the force constants and sums", "known_error": "In our tests of r²SCAN on magnetic insulators, mostly with a U, the highest optical frequency at Γ, without any longitudinal shift, was typically 1% from the measured one and at worst 35% (17 crystals), and the entropy, which lacks the spins' part, up to 22% too low (4)."}, "notes": ["The force constants are from frozen waves at 8 distinct wavevectors, on a superlattice that is at least 10 Å across.", "The LO–TO splitting is from Born charges and ε∞ found by perturbation theory with PBEsol+U, on the crystal as relaxed in PBEsol+U, with a U of 3.5 eV on Fe, so the longitudinal modes and the highest frequency are less sure than the rest.", "The optical frequencies at Γ are without the shift of the longitudinal modes.", "The sums over the modes are given whether or not the crystal survives to each temperature, and leave out anharmonicity, thermal expansion and the spins' part.", "An instability between the calculated wavevectors could be missed, as could a weak one to a uniform strain.", "The Debye temperature is that of a Debye spectrum with the same mean frequency, and can lie far from the usual one, which rests on the sound waves.", "The dispersion's lines are in the reciprocal axes of the conventional cell, and run from Γ up to the wave that doubles the primitive cell. A point with * is interpolated, which is least sure for the lowest branches, and can make a real mode imaginary. At ζ = 0 the longitudinal modes have their shift for that direction.", "Wavevectors q are in the reciprocal axes of the conventional cell.", "The remaining notes are on the crystal's structure and ground state.", "In our tests on oxides, the gap in r²SCAN with a U missed measured ones by 0.5 eV on average, and was about as often too wide as too narrow.", "r²SCAN+U can choose the wrong magnetic order, or give one to a crystal that really has none."], "structure": {"cell": {"a": 5.384, "b": 6.466, "c": 7.277, "alpha": 110.37, "beta": 95.7, "gamma": 105.89}, "sites": [["K", "2i", 0.2841, 0.6777, 0.2618], ["Fe", "1a", 0, 0, 0], ["H", "2i", 0.1334, 0.9649, 0.6725], ["H", "2i", 0.1646, 0.1611, 0.3969], ["S", "2i", 0.3618, 0.6923, 0.7772], ["O", "2i", 0.0355, 0.0152, 0.3011], ["O", "2i", 0.1576, 0.7265, 0.9011], ["O", "2i", 0.2696, 0.4487, 0.6324], ["O", "2i", 0.4015, 0.857, 0.6749], ["O", "2i", 0.3877, 0.261, 0.0847]], "relaxed_in": "r²SCAN+U (U = 2.5 eV on Fe)", "starting_structure": "a calculated one from the Materials Project"}, "values": {"has_imaginary_modes": false, "highest_frequency_cm-1": 3656, "optical_frequencies_at_gamma_cm-1": [61, 76, 93, 107, 112, 127, 128, 129, 132, 145, 153, 162, 169, 178, 183, 202, 211, 221, 221, 245, 249, 257, 335, 349, 430, 437, 442, 464, 465, 477, 586, 599, 600, 604, 628, 632, 731, 773, 825, 892, 972, 975, 1022, 1041, 1101, 1112, 1165, 1172, 1645, 1651, 3432, 3433, 3629, 3629], "highest_longitudinal_frequency_at_gamma_cm-1": 3656, "frequencies_at_zone_boundary_cm-1": {"q = (0, 0, 1/2)": [40, 48, 64, 69, 90, 90, 93, 116, 116, 129, 141, 147, 149, 152, 167, 171, 180, 181, 199, 209, 227, 241, 243, 247, 260, 300, 387, 432, 436, 449, 452, 464, 477, 597, 597, 601, 603, 630, 631, 743, 776, 825, 893, 975, 975, 1022, 1046, 1119, 1132, 1178, 1191, 1648, 1658, 3431, 3434, 3630, 3639], "q = (0, 1/2, 1/2)": [44, 61, 72, 74, 88, 92, 109, 118, 123, 127, 130, 140, 144, 153, 162, 163, 176, 177, 194, 215, 222, 232, 246, 247, 261, 311, 382, 431, 440, 442, 464, 476, 480, 586, 600, 600, 607, 627, 638, 744, 770, 841, 903, 972, 975, 1019, 1049, 1101, 1118, 1177, 1200, 1647, 1650, 3431, 3436, 3630, 3630], "q = (1/2, 1/2, 0)": [49, 63, 71, 77, 86, 96, 96, 108, 120, 130, 132, 141, 159, 162, 177, 178, 179, 189, 192, 209, 218, 226, 242, 258, 263, 339, 351, 428, 434, 440, 443, 493, 494, 587, 602, 609, 611, 624, 626, 734, 764, 852, 896, 971, 973, 1054, 1075, 1096, 1124, 1171, 1175, 1650, 1661, 3444, 3445, 3628, 3635], "q = (0, 1/2, 0)": [53, 63, 72, 83, 86, 95, 100, 103, 110, 122, 136, 138, 142, 148, 160, 168, 171, 178, 199, 208, 226, 234, 247, 264, 264, 329, 349, 434, 439, 457, 464, 465, 480, 596, 596, 599, 604, 631, 635, 732, 773, 832, 901, 975, 975, 1019, 1047, 1107, 1120, 1163, 1222, 1647, 1655, 3434, 3434, 3633, 3635], "q = (1/2, 1/2, 1/2)": [55, 59, 80, 98, 100, 101, 107, 109, 115, 121, 124, 152, 154, 166, 171, 172, 182, 188, 193, 207, 217, 226, 243, 254, 267, 316, 374, 431, 432, 436, 442, 487, 491, 588, 602, 606, 612, 624, 626, 750, 757, 831, 906, 970, 973, 1063, 1070, 1087, 1143, 1161, 1176, 1651, 1661, 3442, 3445, 3627, 3635], "q = (1/2, 0, 0)": [66, 72, 83, 84, 88, 99, 106, 113, 125, 130, 136, 143, 154, 160, 166, 169, 172, 190, 195, 212, 213, 219, 244, 258, 266, 338, 349, 430, 432, 440, 443, 484, 490, 588, 602, 610, 612, 621, 627, 735, 764, 841, 890, 970, 972, 1055, 1073, 1094, 1137, 1168, 1171, 1655, 1656, 3440, 3449, 3629, 3636], "q = (1/2, 0, 1/2)": [69, 71, 77, 84, 100, 103, 112, 119, 126, 135, 143, 149, 159, 160, 160, 166, 177, 184, 192, 199, 213, 233, 243, 254, 261, 310, 375, 429, 430, 442, 451, 483, 490, 587, 602, 603, 617, 624, 627, 752, 757, 825, 895, 971, 971, 1047, 1097, 1098, 1129, 1161, 1170, 1653, 1655, 3440, 3445, 3629, 3634]}, "dispersion_cm-1": {"(ζ, 0, 0)": {"ζ = 0": [0, 0, 0, 61, 76, 96, 107, 115, 127, 129, 130, 134, 145, 153, 162, 174, 178, 185, 202, 215, 221, 237, 249, 251, 276, 335, 350, 430, 437, 443, 465, 470, 484, 586, 600, 604, 608, 629, 632, 731, 773, 836, 892, 973, 975, 1022, 1072, 1112, 1135, 1172, 1177, 1645, 1651, 3432, 3454, 3629, 3641], "ζ = 1/4*": [33, 50, 72, 75, 88, 98, 109, 110, 119, 121, 135, 144, 147, 153, 162, 169, 187, 192, 200, 205, 217, 236, 239, 255, 271, 337, 350, 429, 435, 443, 451, 481, 486, 587, 602, 606, 610, 625, 630, 733, 768, 839, 891, 971, 974, 1039, 1073, 1103, 1137, 1169, 1175, 1650, 1654, 3435, 3452, 3629, 3638], "ζ = 1/2": [66, 72, 83, 84, 88, 99, 106, 113, 125, 130, 136, 143, 154, 160, 166, 169, 172, 190, 195, 212, 213, 219, 244, 258, 266, 338, 349, 430, 432, 440, 443, 484, 490, 588, 602, 610, 612, 621, 627, 735, 764, 841, 890, 970, 972, 1055, 1073, 1094, 1137, 1168, 1171, 1655, 1656, 3440, 3449, 3629, 3636]}, "(0, ζ, 0)": {"ζ = 0": [0, 0, 0, 61, 76, 97, 107, 113, 127, 128, 129, 133, 145, 162, 167, 171, 178, 189, 202, 211, 221, 230, 246, 249, 273, 335, 350, 430, 437, 442, 465, 467, 478, 591, 600, 601, 604, 632, 633, 731, 775, 832, 892, 975, 975, 1022, 1041, 1104, 1112, 1172, 1225, 1645, 1659, 3432, 3435, 3629, 3648], "ζ = 1/4*": [34, 43, 60, 69, 75, 93, 101, 112, 119, 122, 135, 137, 144, 148, 164, 173, 176, 184, 201, 212, 221, 233, 246, 255, 271, 332, 349, 433, 439, 447, 465, 467, 479, 592, 598, 603, 604, 631, 635, 732, 774, 832, 896, 975, 976, 1020, 1044, 1106, 1116, 1168, 1224, 1646, 1657, 3433, 3435, 3631, 3642], "ζ = 1/2": [53, 63, 72, 83, 86, 95, 100, 103, 110, 122, 136, 138, 142, 148, 160, 168, 171, 178, 199, 208, 226, 234, 247, 264, 264, 329, 349, 434, 439, 457, 464, 465, 480, 596, 596, 599, 604, 631, 635, 732, 773, 832, 901, 975, 975, 1019, 1047, 1107, 1120, 1163, 1222, 1647, 1655, 3434, 3434, 3633, 3635]}, "(0, 0, ζ)": {"ζ = 0": [0, 0, 0, 61, 76, 96, 107, 113, 127, 129, 130, 135, 145, 155, 162, 171, 178, 201, 202, 211, 221, 238, 246, 249, 262, 335, 359, 430, 437, 443, 465, 466, 477, 591, 600, 600, 604, 629, 632, 731, 783, 827, 892, 975, 975, 1022, 1044, 1112, 1138, 1172, 1194, 1645, 1659, 3432, 3433, 3629, 3646], "ζ = 1/4*": [27, 30, 55, 65, 74, 94, 100, 118, 119, 124, 140, 143, 145, 154, 161, 170, 181, 191, 200, 213, 223, 239, 244, 249, 261, 314, 377, 431, 437, 443, 461, 465, 477, 593, 598, 602, 603, 630, 632, 737, 780, 826, 893, 975, 975, 1022, 1045, 1115, 1135, 1175, 1192, 1646, 1659, 3432, 3433, 3630, 3643], "ζ = 1/2": [40, 48, 64, 69, 90, 90, 93, 116, 116, 129, 141, 147, 149, 152, 167, 171, 180, 181, 199, 209, 227, 241, 243, 247, 260, 300, 387, 432, 436, 449, 452, 464, 477, 597, 597, 601, 603, 630, 631, 743, 776, 825, 893, 975, 975, 1022, 1046, 1119, 1132, 1178, 1191, 1648, 1658, 3431, 3434, 3630, 3639]}}, "density_of_states": {"bin_width_cm-1": 200, "percent_of_modes": [33, 14, 13, 11, 7, 10, 0, 0, 4, 0, 0, 0, 0, 0, 0, 0, 0, 4, 4]}, "mean_frequency_cm-1": 705, "mean_frequency_by_element_cm-1": {"K": 123, "Fe": 195, "H": 1705, "S": 676, "O": 479}, "debye_temperature_of_the_mean_frequency_K": 1353, "widest_gap_cm-1": 1766, "branch_groups": [{"branches": 25, "range_cm-1": [0, 291], "kinetic_energy_percent": {"O": 55, "K": 24, "Fe": 10}}, {"branches": 1, "range_cm-1": [300, 339], "kinetic_energy_percent": {"O": 90}}, {"branches": 1, "range_cm-1": [349, 387], "kinetic_energy_percent": {"O": 64, "Fe": 28}}, {"branches": 6, "range_cm-1": [427, 495], "kinetic_energy_percent": {"O": 68, "H": 30}}, {"branches": 6, "range_cm-1": [585, 638], "kinetic_energy_percent": {"O": 77, "S": 21}}, {"branches": 2, "range_cm-1": [731, 791], "kinetic_energy_percent": {"H": 91}}, {"branches": 1, "range_cm-1": [822, 863], "kinetic_energy_percent": {"H": 89, "O": 10}}, {"branches": 1, "range_cm-1": [890, 907], "kinetic_energy_percent": {"H": 88, "O": 11}}, {"branches": 2, "range_cm-1": [970, 978], "kinetic_energy_percent": {"O": 96}}, {"branches": 6, "range_cm-1": [1019, 1226], "kinetic_energy_percent": {"O": 55, "S": 44}}, {"branches": 2, "range_cm-1": [1645, 1665], "kinetic_energy_percent": {"H": 93}}, {"branches": 2, "range_cm-1": [3431, 3467], "kinetic_energy_percent": {"H": 94}}, {"branches": 2, "range_cm-1": [3627, 3656], "kinetic_energy_percent": {"H": 94}}], "zero_point_energy_meV_per_atom": 131.2, "vibrational_free_energy_meV_per_atom": {"50 K": 131, "100 K": 129, "200 K": 119, "298 K": 104, "600 K": 26, "1000 K": -124}, "vibrational_entropy_J_per_K_mol_atoms": {"50 K": 1.7, "100 K": 5.6, "200 K": 12.6, "298 K": 18.1, "600 K": 30.5, "1000 K": 41.2}, "isochoric_heat_capacity_J_per_K_mol_atoms": {"50 K": 3.5, "100 K": 7.7, "200 K": 12.4, "298 K": 15.3, "600 K": 19.9, "1000 K": 22.0}, "isochoric_specific_heat_at_298_K_J_per_g_K": 0.804, "mean_on_site_force_constant_N_per_m": {"K": 41, "Fe": 167, "H": 273, "S": 1221, "O": 395}, "rms_displacement_along_one_axis_at_298_K_Å": {"K": 0.145, "Fe": 0.105, "H": 0.192, "S": 0.107, "O": 0.134}, "rms_displacement_along_one_axis_at_0_K_Å": {"K": 0.064, "Fe": 0.047, "H": 0.145, "S": 0.046, "O": 0.068}, "rms_displacement_by_axis_at_298_K_Å": {"K": {"a": 0.157, "b": 0.128, "c": 0.152}, "Fe": {"a": 0.097, "b": 0.109, "c": 0.108}, "H": {"a": 0.189, "b": 0.212, "c": 0.184}, "S": {"a": 0.094, "b": 0.113, "c": 0.12}, "O": {"a": 0.125, "b": 0.137, "c": 0.143}}}, "ground_state": {"method": "r²SCAN+U", "program": "dft", "energy_above_hull_meV_per_atom": 0, "magnetic_order": "antiferromagnetic"}, "notes_on_the_results": {"notes": ["The zone's boundary is listed only where a wave doubles the cell. The softest mode there has 42% of its kinetic energy on O, 24% on K, 17% on S and 16% on Fe, and moves the atoms mostly along b.", "The forces are those of its calculated antiferromagnetic order at 0 K."]}, "run_times": {"this_property": ["r²SCAN+U single point, 279 runs (spin-polarised): from 29 s (38 atoms, 32 k-points) to 3.5 min (76 atoms, 16 k-points) on 16 vCPUs, summing to 5.6 h.", "PBEsol+U single point, 3 runs (38 atoms, spin-polarised): from 12 s (24 k-points) to 27 s (100 k-points) on 16 vCPUs (AMD EPYC), summing to 56 s.", "PBEsol+U search for the lowest filling of the orbitals (38 atoms, 8 k-points, spin-polarised, light settings): 16 s on 4 vCPUs (AMD EPYC).", "PBEsol+U relaxation (38 atoms, 24 k-points, spin-polarised, 9 steps): 29 s on 16 vCPUs (AMD EPYC).", "PBEsol+U single point with band energies, 2 runs (38 atoms, 100 k-points, spin-polarised): 36 s (bands at 75 k-points) and 52 s (bands at 108 k-points) on 16 vCPUs (AMD EPYC).", "PBEsol+U DFPT permittivity and Born charges with their ground state (38 atoms, 24 k-points, further k-points of its own for the field's response, spin-polarised): 2.1 min on 16 vCPUs (AMD EPYC).", "phonopy, phonon spectrum and thermal properties from given force constants (19 atoms): 11 s on 4 vCPUs (AMD EPYC).", "phonopy, phonon density of states from given force constants (19 atoms): 6 s on 4 vCPUs (AMD EPYC).", "phonopy, phonon dispersion from given force constants (19 atoms): 2 s on 4 vCPUs (AMD EPYC).", "Together these used 91 vCPU-hours."]}}